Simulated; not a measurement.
{"formula": "C18H18O2S2", "space_group": "P2_1/c", "property": "band gap", "method": {"name": "HSE06, without phonons or spin–orbit coupling, but for the values that name the coupling", "program": "dft", "known_error": ""}, "notes": ["Coordinates of k are in the reciprocal axes of the conventional cell."], "values": {"band_gap_eV": 3.97, "gap_type": "indirect", "valence_top_at": "zone-boundary point k = (0.5, 0.5, −0.5)", "conduction_bottom_at": "zone-boundary point k = (0.5, 0, 0)", "least_direct_gap_eV": 4.16, "least_direct_gap_at": "zone-boundary point k = (0, 0.5, 0)", "band_gap_with_spin_orbit_eV": 3.97}, "structure": {"cell": {"a": 13.012, "b": 4.807, "c": 12.99, "beta": 107.2}, "sites": [["C", "4e", 0.0195, 0.0885, 0.4607], ["C", "4e", 0.0912, 0.5793, 0.9101], ["C", "4e", 0.2457, 0.2043, 0.8972], ["C", "4e", 0.2736, 0.5067, 0.2296], ["C", "4e", 0.3004, 0.011, 0.8417], ["C", "4e", 0.323, 0.7037, 0.1823], ["C", "4e", 0.3803, 0.6629, 0.4055], ["C", "4e", 0.3997, 0.6176, 0.7459], ["C", "4e", 0.4297, 0.6413, 0.8577], ["H", "4e", 0.0495, 0.6696, 0.1028], ["H", "4e", 0.0487, 0.7603, 0.8671], ["H", "4e", 0.0645, 0.2685, 0.5028], ["H", "4e", 0.1637, 0.6507, 0.9708], ["H", "4e", 0.2157, 0.1349, 0.6786], ["H", "4e", 0.302, 0.7172, 0.0954], ["H", "4e", 0.4021, 0.6408, 0.4923], ["H", "4e", 0.4368, 0.4621, 0.7081], ["H", "4e", 0.4919, 0.507, 0.9069], ["O", "4e", 0.2725, 0.2339, 0.9946], ["S", "4e", 0.1336, 0.1139, 0.3106]], "relaxed_in": "r²SCAN+rVV10", "starting_structure": "a measured one from the Crystallography Open Database"}, "ground_state": {"method": "r²SCAN+rVV10", "program": "dft", "energy_above_hull_meV_per_atom": 146, "band_gap_eV": 3.16, "magnetic_order": "none"}, "notes_on_the_results": {"notes": ["Spin–orbit coupling doesn't change the gap in r²SCAN on this structure, and so is taken not to change HSE06's.", "The remaining notes are on the crystal's structure and ground state.", "Its volume ends 5% smaller than in the measured structure from which it began. The calculation leaves out thermal and zero-point expansion."]}, "run_times": {"this_property": ["HSE06 single point with band energies (80 atoms, 8 k-points, bands at 5 k-points): 33 s on 32 vCPUs (Intel Xeon).", "r²SCAN single point, 2 runs (80 atoms): 11 s (16 k-points) and 43 s (48 k-points) on 16 vCPUs (Intel Xeon).", "r²SCAN single point with band energies, 3 runs (80 atoms, 16 k-points): from 27 s (bands at 52 k-points) to 41 s (bands at 56 k-points) on 16 vCPUs, summing to 96 s.", "r²SCAN+SOC single point with band energies (80 atoms, 16 k-points, with a search for the band edges over many further k-points): 48 s on 16 vCPUs (Intel Xeon).", "Together these used 70 vCPU-minutes.", "Of these, the runs added for a study of the band edges with spin–orbit coupling (methods run: r²SCAN, r²SCAN+SOC) used 53 vCPU-minutes.", "A calculation may also rest on runs that weren't added for it."]}}